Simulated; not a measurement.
{"formula": "La3ONSe2", "space_group": "C2/m", "property": "orbital make-up of the electronic states", "method": {"name": "r²SCAN, with Löwdin's projections of the states", "program": "our DFT code", "known_error": "In our tests on 61 crystals, our DFT code and VASP agreed within 0.05 eV on a centre and 1 point on a share nine times in ten, but another choice of orbitals often changes a share by 10 to 60% of itself, and typically moves a centre by 0.1 eV, or by 0.3 for an early metal's d and 0.7 for a metal's p."}, "notes": ["Our DFT code projects the states on free atoms' orbitals, made orthogonal by Löwdin's method, and our own script averages over energy, so counts and shares are approximate.", "A shell's centre is the mean energy of the middle 80% of its filled states, over all its element's atoms, and its marks are the means around their 10% and 90% points. Its count includes its share of the bonds, so a formally empty shell has one too.", "What a shell has below the lowest energy that is counted, as in the 2s bands of N, O and F, is left out, so its count can be short.", "Energies are from the valence-band top, and states are counted down to −12 eV. A shell may have gaps between its marks, so its centre is a mean and needn't be a level. Weight in a distant band can pull a mark far out, and the centre too.", "The shares of the highest filled and the lowest empty state are means over any states that are degenerate with them. Those within 0.3 eV can differ, since a flatter band nearby can outweigh that state.", "The rest of the states lies in shells that aren't named, such as most elements' outer s, or in no orbital, as between the atoms. Most metals' empty p shells aren't projected on, so their neighbours' counts and shares take in part of that weight.", "The d shell of La is wide enough to take in part of the neighbours' states, so its weight in the filled states can be too high.", "The f shell of La is empty in the free atom, so its count is mixed in from other states, and its weight in the filled states depends much on the projection.", "r²SCAN puts the empty f levels of La too low, so their share of the lowest empty states can be too high.", "These states are calculated without spin–orbit coupling, which would split Se 4p.", "The remaining notes are on the crystal's structure and ground state.", "The gap in r²SCAN is typically 20 to 30% too narrow, by our tests."], "values": {"filled_shells": {"La 5d": {"electrons_per_atom": 1.6, "centre_eV": -2.18, "lower_mark_eV": -8.1, "upper_mark_eV": -0.7}, "La 4f": {"electrons_per_atom": 0.2, "centre_eV": -1.15, "lower_mark_eV": -4.1, "upper_mark_eV": -0.2}, "O 2p": {"electrons_per_atom": 4.7, "centre_eV": -2.58, "lower_mark_eV": -3.1, "upper_mark_eV": -1.4}, "N 2p": {"electrons_per_atom": 3.9, "centre_eV": -0.82, "lower_mark_eV": -1.9, "upper_mark_eV": -0.2}, "Se 4p": {"electrons_per_atom": 4.7, "centre_eV": -1.51, "lower_mark_eV": -2.5, "upper_mark_eV": -0.5}}, "shares_within_0.3_eV_of_the_valence_band_top_percent": {"N 2p": 42, "Se 4p": 36, "La 5d": 8, "La 4f": 6, "O 2p": 3, "the rest": 5}, "shares_within_0.3_eV_of_the_conduction_band_bottom_percent": {"La 5d": 74, "La 4f": 11, "Se 4p": 4, "N 2p": 2, "O 2p": 2, "the rest": 6}, "shares_of_the_highest_filled_state_percent": {"N 2p": 43, "Se 4p": 38, "La 4f": 7, "La 5d": 5, "O 2p": 3, "the rest": 5}, "shares_of_the_lowest_empty_state_percent": {"La 5d": 77, "La 4f": 9, "Se 4p": 5, "N 2p": 3, "O 2p": 1, "the rest": 5}}, "structure": {"cell": {"a": 16.218, "b": 4.165, "c": 10.097, "beta": 94.52}, "sites": [["La", "4i", 0.0327, 0, 0.2713], ["La", "4i", 0.2044, 0, 0.6738], ["La", "4i", 0.388, 0, 0.047], ["O", "4i", 0.4721, 0, 0.8539], ["N", "4i", 0.1047, 0, 0.8165], ["Se", "4i", 0.206, 0, 0.1553], ["Se", "4i", 0.3784, 0, 0.5126]], "relaxed_in": "r²SCAN", "starting_structure": "a calculated one, made by putting other elements into a structure from the Materials Project or the Crystallography Open Database and relaxing it with the learned potential PET-OMat"}, "ground_state": {"method": "r²SCAN", "program": "our DFT code", "energy_above_hull_meV_per_atom": 6, "magnetic_order": "none"}, "run_times": {"this_property": ["Our DFT code, r²SCAN single point with density of states (14 atoms, 108 k-points, 1,176-point k-mesh for the density of states): 69 s on 16 vCPUs (AMD EPYC)."]}}